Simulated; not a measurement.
{"formula": "Lu2MgCrO6", "space_group": "P-1", "property": "magnetic ground state among collinear orders", "method": {"name": "r²SCAN+U (U = 1 eV on Cr)", "program": "dft", "known_error": "On oxides and halides with a U in our tests, it told rightly whether a magnet has a net moment or is an antiferromagnet in 158 of 184, missed measured ordered moments by 0.3 μB on average, and gave an order to 10 of 11 that really have none. Its competing phases and elements may have used any of our builds. Put on one zero, their energies agreed within 0.13 meV per atom in nine of ten, but about one magnetic run in fifty ended in another state."}, "notes": ["The moments are spins alone, and a site's is that within a sphere whose radius is about 0.4 of its atom's shortest bond.", "With a U, an order of the d orbitals can distort a crystal far more than it really does."], "caution": "Some of these results are doubtful; see the notes after them.", "structure": {"cell": {"a": 5.295, "b": 5.295, "c": 5.344, "alpha": 91.21, "beta": 119.16, "gamma": 118.74}, "sites": [["Lu", "2i", 0.4981, 0.7163, 0.2482], ["Mg", "1a", 0, 0, 0], ["Cr", "1g", 0, 0.5, 0.5], ["O", "2i", 0.1349, 0.3251, 0.8171], ["O", "2i", 0.1424, 0.3271, 0.3287], ["O", "2i", 0.4672, 0.856, 0.7373]], "relaxed_in": "r²SCAN+U (U = 1 eV on Cr)", "starting_structure": "a calculated one from the Alexandria database"}, "values": {"magnetic_order": "antiferromagnetic", "kind_of_order_is_decided_in_this_method": false, "net_moment_μB_per_formula_unit": 0.0, "site_moments_μB": {"Cr": [1.68, -1.68]}, "list_of_orders": [{"order": "parallel spins", "energy_meV_per_magnetic_atom": 0}, {"order": "the ground state's order (spins opposed in none of the Cr–Cr pairs at 5.29 Å, 2/3 at 5.35 Å and half at 5.38 Å)", "energy_meV_per_magnetic_atom": 1.9}, {"order": "spins opposed in all of the Cr–Cr pairs at 5.29 Å, 2/3 at 5.35 Å and half at 5.38 Å", "energy_meV_per_magnetic_atom": 2.2}, {"order": "spins opposed in half of the Cr–Cr pairs at 5.29 Å, 1/3 at 5.35 Å and 3/4 at 5.38 Å", "energy_meV_per_magnetic_atom": 3.1}]}, "ground_state": {"method": "r²SCAN+U", "program": "dft", "energy_above_hull_meV_per_atom": 89}, "notes_on_the_results": {"notes": ["By their coarse meshes of k-points, the list's energies can be several meV off.", "The crystal's relaxation began in space group C2/m with 10 atoms in the primitive cell, and didn't keep that symmetry.", "The magnetic order is undecided, since the lowest states are too close to rank with confidence. One of them has a net moment of 2.0 μB per formula unit, and the values are for another. Spins are parallel out to 5.29 Å, and opposed in all of the Cr–Cr pairs at 5.34 Å and in 2/3 at 5.39 Å. The spins form alternating (001) layers, 4.4 Å apart.", "This is the lowest state found from eight collinear starts. The list's distances and energies, per Cr, are from rougher runs with fewer k-points, on the structure to which parallel spins first relaxed. With the two compared states relaxed and with the full k-points, this state lies 0.7 meV per Cr below parallel spins. The gap depends on the order: in r²SCAN+U and on the same k-points, another state, with a net moment of 2.0 μB per formula unit, has a gap that is 0.34 eV narrower. The list leaves out further states, from +4.0 up.", "Parallel spins gain 10.4 meV per Cr by a distortion that changes the crystal's symmetry, to which an opposed order led, and the comparison allows for that.", "The electrons with a U may settle in several states, and this is the lowest that a search found in this cell. The orbitals with a U have less symmetry than the starting structure, and the atoms were free to follow.", "In our tests on oxides of tetravalent or pentavalent Cr, so narrow a gap in r²SCAN with a U was typically a quarter of HSE06's. So it may be several times too narrow, though the only one that we could set against measurement was too wide."]}}